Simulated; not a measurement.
{"formula": "La2PtGa7", "space_group": "P4mm", "property": "electric field gradients and quadrupole couplings", "method": {"name": "r²SCAN", "program": "dft", "known_error": "These runs use's own PAW data, which differ from the ground state's."}, "notes": ["The gradients are for atoms at rest. Vzz is the tensor's principal value of largest size. A coupling is the size of eQVzz/h, for the isotope's tabulated quadrupole moment Q (Stone, IAEA, INDC(NDS)-0833, 2021). A site's number counts its element's sites in the structure's order.", "Spin–orbit coupling is left out, which can move the gradients at and beside Pt. In our tests it moved some heavy elements' by next to nothing, and Bi's in Bi₂Se₃ by over half.", "We haven't compared a gradient at Pt with measurement, so the known error doesn't cover it."], "structure": {"cell": {"a": 4.392, "c": 10.457}, "sites": [["La", "1a", 0, 0, 0], ["La", "1b", 0.5, 0.5, 0.4889], ["Pt", "1a", 0, 0, 0.3544], ["Ga", "1a", 0, 0, 0.5894], ["Ga", "1b", 0.5, 0.5, 0.1002], ["Ga", "1b", 0.5, 0.5, 0.8635], ["Ga", "2c", 0.5, 0, 0.2405], ["Ga", "2c", 0.5, 0, 0.7332]], "relaxed_in": "r²SCAN", "starting_structure": "a guess, made by putting other elements into another crystal's structure, and relaxing or resizing it with learned potentials"}, "values": {"sites": {"La1": {"Vzz_1e21_V_per_m2": 3.0, "asymmetry": 0.0, "isotope": "139La", "quadrupole_coupling_size_MHz": 14.9, "highest_NQR_line_MHz": 3.2}, "La2": {"Vzz_1e21_V_per_m2": 8.93, "asymmetry": 0.0, "isotope": "139La", "quadrupole_coupling_size_MHz": 44.5, "highest_NQR_line_MHz": 9.54}, "Pt": {"Vzz_1e21_V_per_m2": -0.92, "asymmetry": 0.0, "Vzz_axis": "along c (towards a neighbouring Ga)"}, "Ga1": {"Vzz_1e21_V_per_m2": -4.02, "asymmetry": 0.0, "isotope": "69Ga", "quadrupole_coupling_size_MHz": 16.6, "highest_NQR_line_MHz": 8.32}, "Ga2": {"Vzz_1e21_V_per_m2": 0.94, "asymmetry": 0.0, "isotope": "69Ga", "quadrupole_coupling_size_MHz": 3.88, "highest_NQR_line_MHz": 1.94}, "Ga3": {"Vzz_1e21_V_per_m2": -0.41, "asymmetry": 0.0, "isotope": "69Ga", "quadrupole_coupling_size_MHz": 1.7, "highest_NQR_line_MHz": 0.852}, "Ga4": {"Vzz_1e21_V_per_m2": 9.21, "asymmetry": 0.09, "isotope": "69Ga", "quadrupole_coupling_size_MHz": 38.1, "highest_NQR_line_MHz": 19.1}, "Ga5": {"Vzz_1e21_V_per_m2": -6.83, "asymmetry": 0.32, "isotope": "69Ga", "quadrupole_coupling_size_MHz": 28.2, "highest_NQR_line_MHz": 14.3}}}, "ground_state": {"method": "r²SCAN", "program": "dft", "energy_above_hull_meV_per_atom": 0, "magnetic_order": "none"}, "notes_on_the_results": {"notes": ["By Löwdin's projections in the DFT code, Pt's d orbitals hold 8.96 electrons, and dxy + dx²−y² − (dxz + dyz)/2 − dz² is −0.01, with z along the axis of Vzz. These counts move charge from anions to cations, so they compare only between sites with like neighbours, and to about 0.03 electron. A positive imbalance makes Vzz more positive, but uneven p orbitals, which aren't counted, often outweigh it.", "The gradient at Pt is what is left of large parts that cancel.", "At La1, La2, Ga1, Ga2, Ga3, Ga4 and Ga5, a coarser mesh of k-points may change the gradient by up to a quarter, or by 0.04 × 10²¹ V/m² where it is small."]}, "run_times": {"this_property": ["r²SCAN single point with electric field gradients (10 atoms, 1,960 k-points): 66 s on 4 vCPUs (Intel Xeon).", "r²SCAN single point with electric field gradients on a coarser k-mesh as a check (10 atoms, 968 k-points): 48 s on 4 vCPUs (Intel Xeon).", "r²SCAN single point (10 atoms, 432 k-points): 47 s on 4 vCPUs (AMD EPYC).", "Together these used 11 vCPU-minutes."]}}